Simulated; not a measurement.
{"formula": "AlH2P3O10·2H2O", "space_group": "P2/c", "property": "Raman spectrum", "method": {"name": "harmonic modes at Γ, from force constants by displacements in r²SCAN+rVV10, and Born charges and Raman tensors by perturbation theory in r²SCAN, with Placzek's formula for a powder's areas at 532 nm and 300 K, off resonance", "program": "The DFT code, with our own scripts for the modes, their symmetries and their areas", "known_error": "In our tests on 40 insulators, half of 110 measured Raman lines were met within 1.4%, and nine in ten within 7%; the line of largest area was the one that is measured strongest in 8 of 10 crystals (whose spectra we took from memory), and no efficiency was set against a measured one."}, "notes": ["Strongest means of largest area. Widths aren't calculated, and a narrow line may stand taller.", "Only a few kinds of bond are examined in naming a mode's motion, so it may also stretch others.", "Wavevectors q are in the reciprocal axes of the conventional cell.", "The remaining notes are on the crystal's structure and ground state.", "A real form can lie above another if it is made at high pressure or temperature. DFT can also misrank two forms, as r²SCAN puts rutile above anatase, and hcp Co above bcc.", "The gap in r²SCAN+rVV10 is typically 20 to 30% too narrow, by our tests."], "caution": "Some of these results are doubtful; see the notes after them.", "values": {"lines_allowed_by_symmetry": 63, "strongest_line_cm-1": 2299, "strongest_line_percent_of_area": 15, "strongest_line_efficiency_1e-9_per_cm_per_sr": 38, "total_efficiency_1e-9_per_cm_per_sr": 250, "lines": [{"frequency_cm-1": 55, "symmetry": "Bg", "area_percent_of_strongest": 7, "kinetic_energy_and_motion": "O 91%; bends H₂P₃O₁₀ groups"}, {"frequency_cm-1": 66, "symmetry": "Bg", "area_percent_of_strongest": "<1", "kinetic_energy_and_motion": "O 75%, P 22%"}, {"frequency_cm-1": 83, "symmetry": "Bg", "area_percent_of_strongest": 2, "kinetic_energy_and_motion": "O 89%; shifts H₂O groups"}, {"frequency_cm-1": 95, "symmetry": "Ag", "area_percent_of_strongest": 7, "kinetic_energy_and_motion": "O 90%; shifts H₂O groups"}, {"frequency_cm-1": 115, "symmetry": "Bg", "area_percent_of_strongest": 7, "kinetic_energy_and_motion": "O 87%; shifts H₂O groups"}, {"frequency_cm-1": 132, "symmetry": "Ag", "area_percent_of_strongest": 7, "kinetic_energy_and_motion": "O 89%; shifts H₂O groups"}, {"frequency_cm-1": 151, "symmetry": "Ag", "area_percent_of_strongest": 4, "kinetic_energy_and_motion": "O 67%, P 33%"}, {"frequency_cm-1": 157, "symmetry": "Bg", "area_percent_of_strongest": 2, "kinetic_energy_and_motion": "O 76%, P 20%"}, {"frequency_cm-1": 190, "symmetry": "Bg", "area_percent_of_strongest": 3, "kinetic_energy_and_motion": "O 77%, P 17%; turns H₂P₃O₁₀ groups"}, {"frequency_cm-1": 196, "symmetry": "Ag", "area_percent_of_strongest": 3, "kinetic_energy_and_motion": "O 81%, P 16%; bends H₂P₃O₁₀ groups"}, {"frequency_cm-1": 212, "symmetry": "Ag", "area_percent_of_strongest": 8, "kinetic_energy_and_motion": "O 72%, P 26%; bends H₂P₃O₁₀ groups"}, {"frequency_cm-1": 221, "symmetry": "Bg", "area_percent_of_strongest": 3, "kinetic_energy_and_motion": "O 66%, P 25%"}, {"frequency_cm-1": 223, "symmetry": "Ag", "area_percent_of_strongest": 13, "kinetic_energy_and_motion": "O 86%"}, {"frequency_cm-1": 253, "symmetry": "Bg", "area_percent_of_strongest": 2, "kinetic_energy_and_motion": "O 76%"}, {"frequency_cm-1": 258, "symmetry": "Ag", "area_percent_of_strongest": "<1", "kinetic_energy_and_motion": "O 80%; bends H₂P₃O₁₀ groups"}, {"frequency_cm-1": 286, "symmetry": "Ag", "area_percent_of_strongest": 10, "kinetic_energy_and_motion": "O 92%; bends H₂P₃O₁₀ groups"}, {"frequency_cm-1": 292, "symmetry": "Bg", "area_percent_of_strongest": 6, "kinetic_energy_and_motion": "O 58%, H 34%"}, {"frequency_cm-1": 306, "symmetry": "Ag", "area_percent_of_strongest": 39, "kinetic_energy_and_motion": "O 81%, P 18%; bends H₂P₃O₁₀ groups"}, {"frequency_cm-1": 311, "symmetry": "Bg", "area_percent_of_strongest": "<1", "kinetic_energy_and_motion": "O 89%; bends H₂P₃O₁₀ groups"}, {"frequency_cm-1": 340, "symmetry": "Ag", "area_percent_of_strongest": 40, "kinetic_energy_and_motion": "O 55%, H 38%; bends H₂P₃O₁₀ groups"}, {"frequency_cm-1": 341, "symmetry": "Bg", "area_percent_of_strongest": 4, "kinetic_energy_and_motion": "O 72%, P 24%; bends H₂P₃O₁₀ groups"}, {"frequency_cm-1": 360, "symmetry": "Ag", "area_percent_of_strongest": 15, "kinetic_energy_and_motion": "O 72%, P 15%; bends H₂P₃O₁₀ groups"}, {"frequency_cm-1": 371, "symmetry": "Bg", "area_percent_of_strongest": "<1", "kinetic_energy_and_motion": "O 49%, H 41%"}, {"frequency_cm-1": 381, "symmetry": "Bg", "area_percent_of_strongest": 17, "kinetic_energy_and_motion": "O 88%; bends H₂P₃O₁₀ groups"}, {"frequency_cm-1": 400, "symmetry": "Ag", "area_percent_of_strongest": 5, "kinetic_energy_and_motion": "O 77%, H 17%; bends H₂P₃O₁₀ groups"}, {"frequency_cm-1": 415, "symmetry": "Bg", "area_percent_of_strongest": 3, "kinetic_energy_and_motion": "H 68%, O 24%; turns H₂O groups"}, {"frequency_cm-1": 420, "symmetry": "Ag", "area_percent_of_strongest": 2, "kinetic_energy_and_motion": "O 80%, H 18%; bends H₂P₃O₁₀ groups"}, {"frequency_cm-1": 470, "symmetry": "Bg", "area_percent_of_strongest": 3, "kinetic_energy_and_motion": "O 65%, P 34%; bends H₂P₃O₁₀ groups"}, {"frequency_cm-1": 479, "symmetry": "Ag", "area_percent_of_strongest": "<1", "kinetic_energy_and_motion": "H 69%, O 24%; turns H₂O groups"}, {"frequency_cm-1": 509, "symmetry": "Bg", "area_percent_of_strongest": "<1", "kinetic_energy_and_motion": "O 61%, P 21%, H 18%; bends H₂P₃O₁₀ groups"}, {"frequency_cm-1": 528, "symmetry": "Ag", "area_percent_of_strongest": 6, "kinetic_energy_and_motion": "O 71%, P 15%; bends H₂P₃O₁₀ groups"}, {"frequency_cm-1": 544, "symmetry": "Bg", "area_percent_of_strongest": "<1", "kinetic_energy_and_motion": "O 74%; bends H₂P₃O₁₀ groups"}, {"frequency_cm-1": 545, "symmetry": "Ag", "area_percent_of_strongest": 13, "kinetic_energy_and_motion": "O 81%; bends H₂P₃O₁₀ groups"}, {"frequency_cm-1": 569, "symmetry": "Ag", "area_percent_of_strongest": 5, "kinetic_energy_and_motion": "O 58%, H 22%, P 21%; bends H₂P₃O₁₀ groups"}, {"frequency_cm-1": 575, "symmetry": "Bg", "area_percent_of_strongest": 4, "kinetic_energy_and_motion": "O 58%, H 29%; bends H₂P₃O₁₀ groups"}, {"frequency_cm-1": 586, "symmetry": "Bg", "area_percent_of_strongest": "<1", "kinetic_energy_and_motion": "H 49%, O 37%"}, {"frequency_cm-1": 593, "symmetry": "Ag", "area_percent_of_strongest": 8, "kinetic_energy_and_motion": "O 47%, H 46%"}, {"frequency_cm-1": 611, "symmetry": "Ag", "area_percent_of_strongest": 5, "kinetic_energy_and_motion": "O 45%, H 43%"}, {"frequency_cm-1": 632, "symmetry": "Bg", "area_percent_of_strongest": 11, "kinetic_energy_and_motion": "O 76%, P 17%; bends H₂P₃O₁₀ groups"}, {"frequency_cm-1": 713, "symmetry": "Ag", "area_percent_of_strongest": 37, "kinetic_energy_and_motion": "O 52%, P 47%; stretches P–O"}, {"frequency_cm-1": 778, "symmetry": "Bg", "area_percent_of_strongest": "<1", "kinetic_energy_and_motion": "P 56%, O 43%; stretches P–O"}, {"frequency_cm-1": 918, "symmetry": "Bg", "area_percent_of_strongest": "<1", "kinetic_energy_and_motion": "H 53%, O 38%; bends H₂P₃O₁₀ groups"}, {"frequency_cm-1": 991, "symmetry": "Ag", "area_percent_of_strongest": 24, "kinetic_energy_and_motion": "O 55%, H 31%; stretches P–O"}, {"frequency_cm-1": 1006, "symmetry": "Bg", "area_percent_of_strongest": "<1", "kinetic_energy_and_motion": "O 45%, H 40%; stretches P–O antisymmetrically"}, {"frequency_cm-1": 1018, "symmetry": "Ag", "area_percent_of_strongest": 7, "kinetic_energy_and_motion": "H 57%, O 37%; bends H₂P₃O₁₀ groups"}, {"frequency_cm-1": 1031, "symmetry": "Ag", "area_percent_of_strongest": 5, "kinetic_energy_and_motion": "O 77%; stretches P–O"}, {"frequency_cm-1": 1039, "symmetry": "Bg", "area_percent_of_strongest": "<1", "kinetic_energy_and_motion": "O 74%, P 24%; stretches P–O"}, {"frequency_cm-1": 1121, "symmetry": "Ag", "area_percent_of_strongest": 13, "kinetic_energy_and_motion": "O 75%, P 25%; stretches P–O"}, {"frequency_cm-1": 1146, "symmetry": "Bg", "area_percent_of_strongest": "<1", "kinetic_energy_and_motion": "O 66%, P 33%; stretches P–O"}, {"frequency_cm-1": 1180, "symmetry": "Bg", "area_percent_of_strongest": 2, "kinetic_energy_and_motion": "O 58%, P 41%; stretches P–O antisymmetrically"}, {"frequency_cm-1": 1180, "symmetry": "Ag", "area_percent_of_strongest": 3, "kinetic_energy_and_motion": "O 57%, P 41%; stretches P–O antisymmetrically"}, {"frequency_cm-1": 1199, "symmetry": "Ag", "area_percent_of_strongest": 42, "kinetic_energy_and_motion": "O 70%, P 29%; stretches P–O symmetrically"}, {"frequency_cm-1": 1296, "symmetry": "Bg", "area_percent_of_strongest": 5, "kinetic_energy_and_motion": "O 58%, P 41%; stretches P–O antisymmetrically"}, {"frequency_cm-1": 1426, "symmetry": "Bg", "area_percent_of_strongest": 3, "kinetic_energy_and_motion": "H 93%; bends H₂P₃O₁₀ groups"}, {"frequency_cm-1": 1426, "symmetry": "Ag", "area_percent_of_strongest": "<1", "kinetic_energy_and_motion": "H 93%; bends H₂P₃O₁₀ groups"}, {"frequency_cm-1": 1618, "symmetry": "Bg", "area_percent_of_strongest": 1, "kinetic_energy_and_motion": "H 91%; bends H₂O groups"}, {"frequency_cm-1": 1624, "symmetry": "Ag", "area_percent_of_strongest": 1, "kinetic_energy_and_motion": "H 92%; bends H₂O groups"}, {"frequency_cm-1": 2299, "symmetry": "Ag", "area_percent_of_strongest": 100, "kinetic_energy_and_motion": "H 92%; stretches O–H"}, {"frequency_cm-1": 2303, "symmetry": "Bg", "area_percent_of_strongest": 27, "kinetic_energy_and_motion": "H 92%; stretches O–H"}, {"frequency_cm-1": 3649, "symmetry": "Bg", "area_percent_of_strongest": 1, "kinetic_energy_and_motion": "H 96%; stretches O–H symmetrically"}, {"frequency_cm-1": 3652, "symmetry": "Ag", "area_percent_of_strongest": 79, "kinetic_energy_and_motion": "H 96%; stretches O–H symmetrically"}, {"frequency_cm-1": 3717, "symmetry": "Bg", "area_percent_of_strongest": 15, "kinetic_energy_and_motion": "H 92%; stretches O–H antisymmetrically"}, {"frequency_cm-1": 3722, "symmetry": "Ag", "area_percent_of_strongest": 18, "kinetic_energy_and_motion": "H 92%; stretches O–H antisymmetrically"}], "optical_modes_by_where_symmetry_allows_them": {"Raman": "31Ag + 32Bg", "infrared": "33Au + 33Bu"}, "mean_electronic_permittivity": 2.36}, "structure": {"cell": {"a": 7.781, "b": 4.854, "c": 11.622, "beta": 96.88}, "sites": [["Al", "2a", 0, 0, 0], ["H", "4g", 0.2995, 0.0876, 0.3762], ["H", "4g", 0.4946, 0.3707, 0.1339], ["H", "4g", 0.4755, 0.0565, 0.8627], ["P", "2e", 0, 0.759, 0.25], ["P", "4g", 0.2244, 0.4949, 0.0968], ["O", "4g", 0.0711, 0.0807, 0.8548], ["O", "4g", 0.1487, 0.4381, 0.718], ["O", "4g", 0.1429, 0.3091, 0.5062], ["O", "4g", 0.1917, 0.1953, 0.0723], ["O", "4g", 0.4206, 0.4493, 0.623], ["O", "4g", 0.4107, 0.1131, 0.3481]], "relaxed_in": "r²SCAN+rVV10", "starting_structure": "a measured one from the Crystallography Open Database"}, "ground_state": {"method": "r²SCAN+rVV10", "program": "dft", "energy_above_hull_meV_per_atom": 9, "magnetic_order": "none"}, "notes_on_the_results": {"notes": ["The line at 3652 cm⁻¹ is 79% as strong as the strongest, so the calculation's error could make them change places.", "In the vibration at 2299 cm⁻¹, with the largest move of an atom taken as 0.1 Å, the first-order changes of length include 0.00 to +0.11 Å for O–H (0.97 to 1.05 Å long, and changing most at 1.05).", "For the three strongest lines, the sites with at least 15% of the kinetic energy are: H2 (91%) in the Ag line at 2299 cm⁻¹; H3 (62%) and H1 (34%) in the Ag line at 3652 cm⁻¹; O4 (26%), P2 (24%), O3 (20%) and O1 (17%) in the Ag line at 1199 cm⁻¹. An element's sites are numbered in the structure's order.", "Its harmonic spectrum, by frozen waves, leaves it unsettled whether any mode is imaginary. The lowest came out at 11i cm⁻¹ at q = (1/3, 0, 0).", "The remaining notes are on the crystal's structure and ground state.", "The crystal lies 9 meV per atom above another structure of this formula, one built by analogy with a form of ScH₆P₃O₁₂, in space group R3c."]}, "run_times": {"this_property": ["r²SCAN+rVV10 finite-difference Γ-point phonons with their ground state (44 atoms, 24 k-points): 9.0 min on 16 vCPUs (Intel Xeon).", "r²SCAN DFPT permittivity and Born charges with their ground state (44 atoms, 24 k-points, further k-points of its own for the field's response): 30 s on 16 vCPUs (Intel Xeon).", "r²SCAN DFPT Raman tensors and χ⁽²⁾ with their ground state (44 atoms, 16 k-points, 30-point k-mesh for the density and further k-points of its own for the field's response): 1.7 min on 16 vCPUs (Intel Xeon).", "Together these used 3.0 vCPU-hours."]}}